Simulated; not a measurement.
{"formula": "Ti2Zn2In", "space_group": "Cmmm", "property": "optical response and colour of a metal", "method": {"name": "r²SCAN", "program": "dft", "known_error": "In our tests on 21 metals, its reflectance near 633 nm missed the measured one by 4 percentage points in the median, but by 19 to 28 in copper, TiN and AuAl₂, and in an earlier test by 38 in VN."}, "notes": ["The spectrum is that of independent particles, without local fields or spin–orbit coupling. The free electrons' damping isn't calculated, but taken as 0.1 eV. The transitions between bands are smeared by 0.1 eV, and their lifetimes, which would smooth peaks and dips, are left out.", "A reflectance is a flat surface's at normal incidence, and the colour is that of its mirror reflection in daylight. They and ε are means over polarisations. The film is free-standing and has that mean ε, and the sunlight is AM1.5G. The sphere is far smaller than the wavelength, and a value for a range is a mean over photon energy.", "These are the figures of the magnetic order that is given, and can change much with that order. The plasma energy and colour can be far off if the moments are false.", "The lowest plasmon is taken as the first energy at which ε₁ rises through zero with an ε₂ under 2, or under 5 if that zero is sharp. The strongest peak of energy loss can lie far higher. Over 8 eV ε₁ often grazes zero, so the plasmon can be many eV wide, and another zero could have counted. Its energy hasn't been tested against measurement."], "caution": "The crystal's structure or ground state is in some doubt; see the notes after the results.", "values": {"unscreened_plasma_energy_of_free_electrons_eV": 2.48, "least_unscreened_plasma_energy_over_polarisations_eV": 1.56, "polarisation_of_plasmon_and_onset": "along c", "lowest_plasmon_eV": 14.58, "interband_onset_eV": null, "reflectance_percent": {"450 nm": 45, "550 nm": 50, "633 nm": 54, "650 nm": 54}, "permittivity_at_633_nm": {"ε1": -1.2, "ε2": 19}, "interband_ε2": {"0.5 eV": 63, "0.75 eV": 52, "1 eV": 39, "1.25 eV": 28, "1.5 eV": 25, "2 eV": 18, "3 eV": 10, "5 eV": 19}, "plasmonic_quality_−ε1/ε2_at_633_nm": 0.06, "colour_CIELAB": {"L*": 76, "a*": 0, "b*": 6, "C*": 6}, "sunlight_absorbed_by_an_opaque_piece_percent": 45, "daylight_through_a_10_nm_film_percent": 28, "width_of_hyperbolic_range_eV": 0.0, "absorption_of_a_small_sphere_in_water_um2_per_um3": {"400 to 700 nm": 18, "700 to 1350 nm": 5.3}, "mean_interband_ε2_from_800_to_2500_nm": 40}, "structure": {"cell": {"a": 4.211, "b": 13.232, "c": 2.969}, "sites": [["Ti", "4i", 0, 0.1173, 0], ["Zn", "4j", 0, 0.2963, 0.5], ["In", "2c", 0.5, 0, 0.5]], "relaxed_in": "r²SCAN", "starting_structure": "a calculated one from the Alexandria database"}, "ground_state": {"method": "r²SCAN", "program": "dft", "energy_above_hull_meV_per_atom": 41, "magnetic_order": "antiferromagnetic", "kind_of_order_is_decided_in_this_method": false}, "notes_on_the_results": {"notes": ["The free electrons' plasma energy is 2.48 eV (2.0 along a, 1.6 along b and 3.5 along c). The plasmon is given for light polarised along c, where the crystal conducts best. That polarisation's ε₁ first rises through zero at 1.09 eV, but with an ε₂ of 27 that is too damped to count as a plasmon. The lowest zero that is sharp, or has little loss, is the plasmon at 14.58 eV.", "Up to 8 eV, the mean ε₂ of the transitions between bands has local peaks of 64 at 0.5 eV and 19 at 5.0 eV. For light polarised along c, the ε₂ of the transitions between bands is already over 1 at 0.3 eV, the lowest energy that is looked at, so no onset is given. A clear window, in which it stays under 1 just above the plasmon, is looked for only where the plasmon lies under 5 eV.", "At 633 nm, by axis, ε is −2.5 + 19i along a, 1.1 + 18i along b and −2.1 + 19i along c. Depending on the polarisation, it reflects 55% along a, 51% along b and 55% along c, a contrast of 4 points.", "Between 0.5 and 5 eV, a small sphere of it in water absorbs with its most prominent peak at 3.76 eV, where its cross-section for each volume is 29 μm² per μm³ and ε is 1.3 + 8.0i for the polarisation that absorbs most. The sphere's plasmon needs ε₁ near −3.5 and a small ε₂.", "From 1.43 eV to 2.38 eV, ε₁ is negative for one polarisation and positive for another, and that is the widest of several such stretches. But to count as hyperbolic it has to be larger in size than ε₂ in both, and no such range is 0.05 eV wide. Within that stretch it comes nearest at 2.08 eV, where ε is −2.0 + 16i along a, 2.2 + 18i along b and −2.1 + 17i along c.", "The remaining notes are on the crystal's structure and ground state.", "The magnetic order is undecided, since the lowest states are too close to rank with confidence. Only some starts reach its moments, and DFT often gives such a metal moments that the real one lacks, so this one's may not be real."]}, "run_times": {"this_property": ["r²SCAN single point with independent-particle optics (5 atoms, 1,080 k-points, 540-point k-mesh for the optics, 67 bands, k·p interpolation between the k-points, spin-polarised): 1.8 min on 4 vCPUs (AMD EPYC)."]}}